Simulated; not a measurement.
{"material": "amorphous Co₆₈Ga₂₀Zr₁₂", "nominal_atomic_percent": {"Co": 68.0, "Ga": 20.0, "Zr": 12.0}, "how_its_cells_were_made": "The learned potential PET-OMat-S 1.0 cooled 4 melts of about 100 atoms (starting temperature 1500 to 1700 K) at 12 to 13 K/ps, with its pressure corrected to DFT's, to 45% of their starting temperature, and then to 300 K in a few ps. VASP, in r²SCAN at one k-point, with collinear spin from a ferromagnetic start, then relaxed each glass's atoms and volume at 0 K. So fast a quench leaves more disorder than a real glass has, and the composition may really crystallise or unmix.", "cell": "Number 4 of 4. One cell's values scatter about the glass's.", "atoms_in_the_cell": {"Co": 68, "Ga": 20, "Zr": 12}, "structure": {"method": "A learned potential's quench, relaxed in r²SCAN by VASP.", "cubic_cell_side_angstrom": 10.888, "positions_angstrom": {"Co": [[9.6, 8.76, 10.22], [6.65, 2.39, 8.68], [8.59, 7.1, 4.12], [9.53, 4.83, 3.51], [9.88, 5.78, 5.96], [3.33, 5.25, 2.36], [4.96, 2.29, 4.34], [3.11, 9.8, 2.2], [8.87, 10.78, 0.45], [1.95, 8.37, 3.78], [8.5, 6.83, 0.1], [0.38, 6.64, 0.06], [7.32, 9.0, 0.06], [0.41, 2.81, 0.76], [8.02, 8.39, 8.37], [6.05, 0.68, 6.41], [3.02, 1.09, 3.38], [7.31, 3.72, 3.19], [1.12, 8.49, 9.43], [5.61, 5.9, 2.23], [7.24, 4.22, 0.88], [10.85, 10.86, 10.05], [6.26, 7.68, 4.62], [2.48, 5.87, 4.56], [7.08, 10.46, 2.06], [5.41, 2.59, 10.87], [6.03, 6.94, 0.21], [7.94, 9.46, 4.08], [2.01, 4.93, 0.41], [1.64, 0.76, 1.2], [9.23, 8.39, 6.04], [1.64, 6.77, 2.21], [8.94, 0.04, 5.7], [7.89, 6.01, 2.23], [9.78, 4.84, 0.89], [6.35, 0.42, 10.67], [0.24, 6.5, 4.19], [8.7, 4.86, 9.7], [6.98, 6.59, 9.02], [1.45, 2.6, 7.3], [9.42, 2.48, 4.55], [5.58, 5.14, 7.36], [3.64, 1.03, 10.59], [0.21, 10.03, 5.61], [6.57, 8.07, 2.38], [1.95, 6.27, 9.08], [10.16, 6.8, 2.11], [2.57, 10.11, 5.19], [1.14, 10.62, 3.38], [4.51, 4.89, 0.33], [2.65, 9.9, 10.5], [5.1, 9.38, 1.05], [10.36, 8.7, 3.83], [5.42, 7.52, 7.15], [3.17, 8.17, 8.18], [7.29, 1.86, 1.51], [2.91, 2.87, 1.2], [0.83, 4.56, 2.47], [4.11, 7.56, 2.97], [3.44, 6.06, 7.0], [9.34, 2.95, 2.15], [4.47, 6.29, 9.19], [3.22, 3.8, 6.06], [7.78, 4.37, 7.66], [4.38, 9.93, 6.81], [0.83, 2.24, 2.98], [2.87, 3.44, 3.71], [8.8, 8.63, 1.87]], "Ga": [[5.11, 3.49, 2.31], [0.61, 3.96, 4.87], [10.04, 3.74, 7.42], [10.35, 9.45, 7.91], [5.55, 2.99, 6.57], [3.51, 1.36, 5.96], [4.85, 0.88, 1.82], [8.13, 2.05, 6.78], [7.59, 6.61, 6.54], [6.89, 9.36, 6.42], [0.82, 1.37, 5.28], [1.44, 1.88, 9.73], [6.21, 4.48, 9.61], [7.2, 1.34, 4.15], [0.37, 4.33, 9.69], [1.31, 5.06, 7.1], [4.89, 0.86, 8.58], [3.87, 7.88, 5.38], [7.95, 4.35, 5.3], [10.43, 1.14, 7.77]], "Zr": [[7.93, 10.85, 8.7], [9.64, 0.4, 2.97], [5.15, 5.24, 4.73], [2.13, 10.72, 7.94], [0.58, 9.16, 1.27], [1.21, 7.79, 6.37], [5.17, 10.14, 4.12], [10.01, 6.63, 8.45], [3.47, 3.71, 8.89], [5.29, 9.03, 9.28], [8.99, 2.39, 10.31], [3.27, 7.43, 0.33]]}}, "density": {"method": "The volume that VASP's r²SCAN gave after the learned potential's quench.", "known_error": "Against 31 measured amorphous metals it was 3% high on average, and its root-mean-square error in a change was 9%.", "g_per_cm3": 8.36}}